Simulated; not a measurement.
{"formula": "Mg3Cu2Zn9", "space_group": "Immm", "property": "optical response and colour of a metal", "method": {"name": "r²SCAN", "program": "dft", "known_error": "In our tests on 21 metals, its reflectance near 633 nm missed the measured one by 4 percentage points in the median, but by 19 to 28 in copper, TiN and AuAl₂, and in an earlier test by 38 in VN."}, "notes": ["The spectrum is that of independent particles, without local fields or spin–orbit coupling. The free electrons' damping isn't calculated, but taken as 0.1 eV. The transitions between bands are smeared by 0.1 eV, and their lifetimes, which would smooth peaks and dips, are left out.", "A reflectance is a flat surface's at normal incidence, and the colour is that of its mirror reflection in daylight. They and ε are means over polarisations. The film is free-standing and has that mean ε, and the sunlight is AM1.5G. The sphere is far smaller than the wavelength, and a value for a range is a mean over photon energy. The dip is the lowest clear local minimum from 390 to 750 nm, and its place is only rough.", "The lowest plasmon is taken as the first energy at which ε₁ rises through zero with an ε₂ under 2, or under 5 if that zero is sharp. The strongest peak of energy loss can lie far higher. Over 8 eV ε₁ often grazes zero, so the plasmon can be many eV wide, and another zero could have counted. Its energy hasn't been tested against measurement."], "caution": "The crystal's structure or ground state is in some doubt; see the notes after the results.", "values": {"unscreened_plasma_energy_of_free_electrons_eV": 6.9, "least_unscreened_plasma_energy_over_polarisations_eV": 6.13, "polarisation_of_plasmon_and_onset": "along a", "lowest_plasmon_eV": 12.34, "interband_onset_eV": null, "reflectance_percent": {"450 nm": 76, "550 nm": 71, "633 nm": 77, "650 nm": 79}, "permittivity_at_633_nm": {"ε1": -20, "ε2": 15}, "dip_in_reflectance": {"wavelength_nm": 540, "reflectance_percent": 71}, "interband_ε2": {"0.5 eV": 154, "0.75 eV": 99, "1 eV": 66, "1.25 eV": 34, "1.5 eV": 24, "2 eV": 14, "3 eV": 11, "5 eV": 2.6}, "plasmonic_quality_−ε1/ε2_at_633_nm": 1.4, "colour_CIELAB": {"L*": 88, "a*": 3, "b*": -3, "C*": 4}, "sunlight_absorbed_by_an_opaque_piece_percent": 19, "daylight_through_a_10_nm_film_percent": 20, "width_of_hyperbolic_range_eV": 0.0, "absorption_of_a_small_sphere_in_water_um2_per_um3": {"400 to 700 nm": 9.5, "700 to 1350 nm": 1.7}, "mean_interband_ε2_from_800_to_2500_nm": 69}, "structure": {"cell": {"a": 4.201, "b": 9.576, "c": 10.657}, "sites": [["Mg", "2a", 0, 0, 0], ["Mg", "4i", 0, 0, 0.2832], ["Cu", "4h", 0, 0.1431, 0.5], ["Zn", "2d", 0.5, 0, 0.5], ["Zn", "8l", 0, 0.2774, 0.1365], ["Zn", "8l", 0, 0.3677, 0.3715]], "relaxed_in": "r²SCAN", "starting_structure": "a calculated one from the Alexandria database"}, "ground_state": {"method": "r²SCAN", "program": "dft", "energy_above_hull_meV_per_atom": 74, "magnetic_order": "none"}, "notes_on_the_results": {"notes": ["The free electrons' plasma energy is 6.90 eV (7.7 along a, 6.7 along b and 6.1 along c). The plasmon is given for light polarised along a, where the crystal conducts best. With the transitions between bands, the lowest plasmon lies at 12.34 eV, where that polarisation's ε₁ rises through zero and ε₂, with the free electrons' part, is 0.68.", "For light polarised along a, the ε₂ of the transitions between bands is already over 1 at 0.3 eV, the lowest energy that is looked at, so no onset is given. A clear window, in which it stays under 1 just above the plasmon, is looked for only where the plasmon lies under 5 eV.", "At 633 nm, by axis, ε is −13 + 13i along a, −15 + 15i along b and −34 + 17i along c. Depending on the polarisation, it reflects 71% along a, 72% along b and 86% along c, a contrast of 15 points.", "The absorption of a small sphere of it in water has no strong, clear peak between 0.5 and 5 eV, but rises to 126 μm² per μm³ by 5 eV. The sphere's plasmon needs ε₁ near −3.5 and a small ε₂.", "The remaining notes are on the crystal's structure and ground state.", "The crystal's relaxation moved far from the starting structure."]}, "run_times": {"this_property": ["r²SCAN single point with independent-particle optics (14 atoms, 320 k-points, 80-point k-mesh for the optics, 157 bands, k·p interpolation between the k-points): 2.6 min on 4 vCPUs (Intel Xeon)."]}}